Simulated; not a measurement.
{"formula": "Lu3CuO6", "space_group": "P-1", "property": "infrared spectrum", "method": {"name": "r²SCAN, from the harmonic vibrations at Γ and the Born charges", "program": "dft", "known_error": "In our tests of r²SCAN on 200 measured infrared and Raman lines of 41 crystals, half of the frequencies were within 1.6% and nine in ten within 7%, soft ones worst, but no intensity was compared with a measurement."}, "notes": ["By symmetry, the optical modes are 12Ag, seen in Raman spectra alone; and 15Au, seen in infrared spectra alone.", "Only a few kinds of bond are examined in naming a mode's motion, so it may also stretch others.", "The lines are at their harmonic, transverse frequencies. Stability away from Γ wasn't calculated. Intensities are areas, averaged over directions and for a mole of the formula as it's written. A relative one has the largest as 100, and is null where symmetry forbids the line. Only the main shares of the kinetic energy are given.", "The remaining notes are on the crystal's structure and ground state.", "In our tests on oxides and fluorides of Cu or Ag that is beyond divalent, the gap in r²SCAN was typically 45 to 65% narrower than HSE06's, which may itself be too wide."], "structure": {"cell": {"a": 3.459, "b": 5.314, "c": 6.786, "alpha": 90.28, "beta": 102.15, "gamma": 91.86}, "sites": [["Lu", "1a", 0, 0, 0], ["Lu", "2i", 0.3912, 0.4658, 0.7314], ["Cu", "1b", 0, 0, 0.5], ["O", "2i", 0.1253, 0.8111, 0.2967], ["O", "2i", 0.155, 0.3019, 0.3939], ["O", "2i", 0.4742, 0.7417, 0.9729]], "relaxed_in": "r²SCAN", "starting_structure": "a calculated one, made by putting other elements into a structure from the Materials Project or the Crystallography Open Database and relaxing it with the learned potential PET-OMat"}, "values": {"infrared_active_lines": 15, "strongest_line_cm-1": 334, "its_intensity_km_per_mol": 1431, "total_intensity_km_per_mol": 6791, "highest_polar_longitudinal_frequency_cm-1": 663, "lines": [{"frequency_cm-1": 82, "symmetry": "Au", "relative_intensity": 7, "raman_active": false, "kinetic_energy": "Lu 79%"}, {"frequency_cm-1": 106, "symmetry": "Ag", "relative_intensity": null, "raman_active": true, "kinetic_energy": "Lu 97%"}, {"frequency_cm-1": 108, "symmetry": "Au", "relative_intensity": 0, "raman_active": false, "kinetic_energy": "Lu 93%"}, {"frequency_cm-1": 128, "symmetry": "Ag", "relative_intensity": null, "raman_active": true, "kinetic_energy": "Lu 95%"}, {"frequency_cm-1": 152, "symmetry": "Au", "relative_intensity": 5, "raman_active": false, "kinetic_energy": "Lu 73%"}, {"frequency_cm-1": 168, "symmetry": "Au", "relative_intensity": 8, "raman_active": false, "kinetic_energy": "Cu 72%, Lu 22%", "motion": "shifts CuO₄ groups"}, {"frequency_cm-1": 184, "symmetry": "Ag", "relative_intensity": null, "raman_active": true, "kinetic_energy": "Lu 97%"}, {"frequency_cm-1": 214, "symmetry": "Au", "relative_intensity": 29, "raman_active": false, "kinetic_energy": "Cu 49%, Lu 25%, O 25%", "motion": "shifts CuO₄ groups"}, {"frequency_cm-1": 228, "symmetry": "Au", "relative_intensity": 22, "raman_active": false, "kinetic_energy": "Lu 53%, O 26%, Cu 22%"}, {"frequency_cm-1": 286, "symmetry": "Ag", "relative_intensity": null, "raman_active": true, "kinetic_energy": "O 96%", "motion": "turns CuO₄ groups"}, {"frequency_cm-1": 312, "symmetry": "Ag", "relative_intensity": null, "raman_active": true, "kinetic_energy": "O 98%", "motion": "turns CuO₄ groups"}, {"frequency_cm-1": 317, "symmetry": "Au", "relative_intensity": 77, "raman_active": false, "kinetic_energy": "O 81%", "motion": "stretches Lu–O"}, {"frequency_cm-1": 334, "symmetry": "Au", "relative_intensity": 100, "raman_active": false, "kinetic_energy": "O 85%", "motion": "stretches Lu–O"}, {"frequency_cm-1": 370, "symmetry": "Au", "relative_intensity": 38, "raman_active": false, "kinetic_energy": "O 82%, Cu 15%", "motion": "bends CuO₄ groups"}, {"frequency_cm-1": 375, "symmetry": "Ag", "relative_intensity": null, "raman_active": true, "kinetic_energy": "O 97%", "motion": "turns CuO₄ groups"}, {"frequency_cm-1": 380, "symmetry": "Au", "relative_intensity": 2, "raman_active": false, "kinetic_energy": "O 92%", "motion": "bends CuO₄ groups"}, {"frequency_cm-1": 389, "symmetry": "Ag", "relative_intensity": null, "raman_active": true, "kinetic_energy": "O 100%", "motion": "stretches Lu–O"}, {"frequency_cm-1": 394, "symmetry": "Au", "relative_intensity": 8, "raman_active": false, "kinetic_energy": "O 96%", "motion": "bends CuO₄ groups"}, {"frequency_cm-1": 425, "symmetry": "Ag", "relative_intensity": null, "raman_active": true, "kinetic_energy": "O 100%", "motion": "stretches Lu–O"}, {"frequency_cm-1": 465, "symmetry": "Au", "relative_intensity": 53, "raman_active": false, "kinetic_energy": "O 69%, Cu 30%", "motion": "bends CuO₄ groups"}, {"frequency_cm-1": 477, "symmetry": "Ag", "relative_intensity": null, "raman_active": true, "kinetic_energy": "O 99%", "motion": "bends CuO₄ groups"}, {"frequency_cm-1": 490, "symmetry": "Au", "relative_intensity": 73, "raman_active": false, "kinetic_energy": "O 94%", "motion": "stretches Lu–O"}, {"frequency_cm-1": 537, "symmetry": "Ag", "relative_intensity": null, "raman_active": true, "kinetic_energy": "O 100%", "motion": "stretches Cu–O antisymmetrically"}, {"frequency_cm-1": 579, "symmetry": "Au", "relative_intensity": 41, "raman_active": false, "kinetic_energy": "O 87%", "motion": "stretches Cu–O antisymmetrically"}, {"frequency_cm-1": 619, "symmetry": "Ag", "relative_intensity": null, "raman_active": true, "kinetic_energy": "O 100%", "motion": "stretches Cu–O symmetrically"}, {"frequency_cm-1": 642, "symmetry": "Au", "relative_intensity": 13, "raman_active": false, "kinetic_energy": "O 82%, Cu 18%", "motion": "stretches Cu–O antisymmetrically"}, {"frequency_cm-1": 649, "symmetry": "Ag", "relative_intensity": null, "raman_active": true, "kinetic_energy": "O 100%", "motion": "stretches Lu–O"}]}, "ground_state": {"method": "r²SCAN", "program": "dft", "energy_above_hull_meV_per_atom": 25, "magnetic_order": "none"}, "notes_on_the_results": {"notes": ["The Born charges, as means over directions and each element's atoms, are 3.94 for Lu, 1.62 for Cu and −2.24 for O. A line's dipole needn't follow from the mean Born charges, since their principal values run from 2.92 to 4.89 for Lu, from 0.64 to 2.64 for Cu and from −3.07 to −1.37 for O."]}, "run_times": {"this_property": ["r²SCAN DFPT Γ-point phonons, permittivity and Born charges with their ground state (10 atoms, 192 k-points, further k-points of its own for the field's response): 57 s on 16 vCPUs (AMD EPYC)."]}}